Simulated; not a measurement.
{"formula": "CdVO3", "space_group": "Pnma", "property": "band gap", "method": {"name": "HSE06, without phonons or spin–orbit coupling", "program": "dft", "known_error": "In our tests on seven magnetic oxides of Ti or V, HSE06's gap was 0.9 to 2.2 eV wider than the measured one."}, "notes": ["HSE06's band edges were sought on its k-mesh, at points where the ground state's bands lie at or near their edges, and where its own levels pointed to a narrower gap. So a place that symmetry doesn't fix is usually taken from those bands, and is only rough.", "HSE06 can hold up moments and open a false gap in a compound that is really a metal, as many with one d electron or a mixed valence are.", "Coordinates of k are in the reciprocal axes of the conventional cell.", "The remaining notes are on the crystal's structure and ground state.", "r²SCAN+U can choose the wrong magnetic order, or give one to a crystal that really has none.", "A U can give moments to a compound with one d electron that really has none, as it does the metal SrVO₃, and VO₂, whose ions really pair."], "caution": "The crystal's structure or ground state is in some doubt; see the notes after the results.", "structure": {"cell": {"a": 5.294, "b": 7.655, "c": 5.264}, "sites": [["Cd", "4c", 0.0368, 0.25, 0.4946], ["V", "4a", 0, 0, 0], ["O", "4c", 0.4694, 0.25, 0.589], ["O", "8d", 0.2151, 0.546, 0.6934]], "relaxed_in": "r²SCAN+U (U = 1 eV on V)", "starting_structure": "a calculated one from the Materials Project"}, "values": {"band_gap_eV": 1.88, "gap_type": "indirect", "valence_top_at": "near k = (0.48, 0.17, 0)", "conduction_bottom_at": "Γ", "least_direct_gap_eV": 1.94, "least_direct_gap_at": "zone-boundary point k = (0, 0.5, 0)", "sizes_of_the_largest_moments_within_atomic_spheres_μB": {"V": 0.78}}, "ground_state": {"method": "r²SCAN+U", "program": "dft", "energy_above_hull_meV_per_atom": 45, "band_gap_eV": 0.52, "magnetic_order": "antiferromagnetic"}, "notes_on_the_results": {"notes": ["The remaining notes are on the crystal's structure and ground state.", "The crystal lies 45 meV per atom above another structure of this formula, a measured one (COD 1521695) in space group Pnma too but with its atoms arranged differently."]}, "run_times": {"this_property": ["HSE06 single point with band energies (20 atoms, 32 k-points, bands at 2 k-points, spin-polarised): 58 s on 16 vCPUs (AMD EPYC)."]}}